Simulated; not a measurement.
{"formula": "CaPtIn5", "space_group": "P4/mmm", "property": "optical response and colour of a metal", "method": {"name": "r²SCAN", "program": "dft", "known_error": "In our tests on 21 metals, its reflectance near 633 nm missed the measured one by 4 percentage points in the median, but by 19 to 28 in copper, TiN and AuAl₂, and in an earlier test by 38 in VN."}, "notes": ["The spectrum is that of independent particles, without local fields or spin–orbit coupling. The free electrons' damping isn't calculated, but taken as 0.1 eV. The transitions between bands are smeared by 0.1 eV, and their lifetimes, which would smooth peaks and dips, are left out.", "A reflectance is a flat surface's at normal incidence, and the colour is that of its mirror reflection in daylight. They and ε are means over polarisations. The film is free-standing and has that mean ε, and the sunlight is AM1.5G. The sphere is far smaller than the wavelength, and a value for a range is a mean over photon energy. The dip is the lowest clear local minimum from 390 to 750 nm, and its place is only rough.", "The lowest plasmon is taken as the first energy at which ε₁ rises through zero with an ε₂ under 2, or under 5 if that zero is sharp. The strongest peak of energy loss can lie far higher. Over 8 eV ε₁ often grazes zero, so the plasmon can be many eV wide, and another zero could have counted. Its energy hasn't been tested against measurement."], "values": {"unscreened_plasma_energy_of_free_electrons_eV": 5.57, "least_unscreened_plasma_energy_over_polarisations_eV": 5.19, "polarisation_of_plasmon_and_onset": "none, as they are those of the mean ε", "lowest_plasmon_eV": 11.72, "interband_onset_eV": null, "reflectance_percent": {"450 nm": 58, "550 nm": 71, "633 nm": 70, "650 nm": 70}, "permittivity_at_633_nm": {"ε1": -15, "ε2": 26}, "dip_in_reflectance": {"wavelength_nm": 450, "reflectance_percent": 58}, "interband_ε2": {"0.5 eV": 51, "0.75 eV": 49, "1 eV": 48, "1.25 eV": 40, "1.5 eV": 35, "2 eV": 24, "3 eV": 14, "5 eV": 4.9}, "plasmonic_quality_−ε1/ε2_at_633_nm": 0.59, "colour_CIELAB": {"L*": 87, "a*": -2, "b*": 8, "C*": 8}, "sunlight_absorbed_by_an_opaque_piece_percent": 30, "daylight_through_a_10_nm_film_percent": 21, "width_of_hyperbolic_range_eV": 0.0, "absorption_of_a_small_sphere_in_water_um2_per_um3": {"400 to 700 nm": 15, "700 to 1350 nm": 3.6}, "mean_interband_ε2_from_800_to_2500_nm": 45}, "structure": {"cell": {"a": 4.706, "c": 7.506}, "sites": [["Ca", "1a", 0, 0, 0], ["Pt", "1b", 0, 0, 0.5], ["In", "1c", 0.5, 0.5, 0], ["In", "4i", 0, 0.5, 0.298]], "relaxed_in": "r²SCAN", "starting_structure": "a calculated one from the Open Quantum Materials Database"}, "ground_state": {"method": "r²SCAN", "program": "dft", "energy_above_hull_meV_per_atom": 16, "magnetic_order": "none"}, "notes_on_the_results": {"notes": ["The free electrons' plasma energy is 5.57 eV (5.7 across c and 5.2 along c). With the transitions between bands, the lowest plasmon lies at 11.72 eV, where the mean ε₁ rises through zero and ε₂, with the free electrons' part, is 0.49.", "The mean ε₂ of the transitions between bands is already over 1 at 0.3 eV, the lowest energy that is looked at, so no onset is given. A clear window, in which it stays under 1 just above the plasmon, is looked for only where the plasmon lies under 5 eV.", "The absorption of a small sphere of it in water has no strong, clear peak between 0.5 and 5 eV, but rises to 109 μm² per μm³ by 5 eV. The sphere's plasmon needs ε₁ near −3.5 and a small ε₂."]}, "run_times": {"this_property": ["r²SCAN single point with independent-particle optics (7 atoms, 384 k-points, 57 empty bands, k·p interpolation between the k-points): 20 min on 4 vCPUs (AMD EPYC)."]}}